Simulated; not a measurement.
{"property": "core-level binding energies and their shifts (XPS)", "surface": "AlN(0001), with three F for every four top Al atoms", "species": "CF2 (difluorocarbene), after a reaction on the surface. It is split into C (bonded to the surface's Al and N) and 2 × F (bonded to the surface's Al). Within the adsorbate 2 C–F bonds opened. Within the slab 3 Al–N and 3 Al–F bonds opened and 4 Al–F bonds formed.", "structure_from": "r²SCAN+rVV10 in our DFT code relaxed it, after a search with a learned potential. That search was for the whole adsorbate and met this product on the way, so other products may lie lower, and the barrier to it wasn't calculated. In that functional it lies at -4.98 eV from the clean slab and the free adsorbate.", "series": ["Core levels of the products of the adsorption of CF2 on F-ended (0001) faces of semiconductors, changing the compound", "Core levels of the products of the adsorption of CF2 on AlN(0001), changing how the surface is ended"], "slab": "The slab was cut from the bulk crystal, with 4 bilayers, and H on three in four of the back's N atoms, which fills its bands. The lowest 2 bilayers and those H are held. The top's arrangement is the lowest in DFT of several that annealing with the learned potential PET-MAD-S proposed. Here its cell has 48 N, 48 Al, 9 H, 11 F and C in all, on 1.00 nm², which makes 1.00 of the added species per nm². The slab is undoped, so the field of the crystal's spontaneous polarisation isn't screened by carriers. Its lowest empty level lies at its back, which narrows its gap and can take an adsorbate's electron. In the pattern that was calculated for this cell, two F in three lean into uneven bridges.", "definition": "A binding energy is the energy that takes one electron out of that atom's core shell, with the other electrons relaxed and the nuclei held, as in the main line of an X-ray photoelectron spectrum (XPS). It counts from the clean face's vacuum level, with the substrate's own lines held where they are on the clean face, as spectra are aligned in practice. A measured spectrum counts from the sample's Fermi level, and so lies several eV lower, so it's the distances between the lines here, the substrate's included, that compare with one. A shift is this line less the other, so that a positive one is a higher binding energy. Its initial-state part is the change in the depth of the shell's Kohn–Sham level without a hole, and its final-state part is the rest, which is negative where the hole is better screened. Satellites, multiplets and vibrations are left out.", "method": "Plane-wave PAW DFT in VASP 6.6.1, in r²SCAN, HSE06 and PBEsol, all on that one structure, with a cutoff of 450 eV, real-space projectors, Gaussian smearing of 0.05 eV, the Γ point, and the Coulomb kernel cut off across the vacuum. The PAW files are N_GW, Al_GW, H, F and C. Each energy is the difference of two self-consistent total energies, with and without the hole (ΔSCF). The hole is spherical and has no spin, and the rest of the core is frozen. The runs have no spin. The electron leaves the slab. Our own classical correction turns the thin slab, with a hole in every cell, into a thick solid with one hole. It treats the hole as a charge in a layered dielectric (after Komsa and Pasquarello, Phys. Rev. Lett. 110, 095505, 2013), whose permittivity is the slab's own answer to a field in r²SCAN. With a hole the bands' fillings are held, with few or no empty bands, so VASP's warnings of too few bands and of their order are expected. The energy is minimised until a step gains under 3 meV, or for at most 16 steps (twice, if those still gain over 30), in PBEsol from the ground state's orbitals, and then in each other functional from the last one's. That aims at the state which grows out of the ground state, though where the hole pulls an empty level down, electrons can drift into it. Charges are Bader's, from critic2, and count the hole's own. They're only a rough guide to a shift, since a hole makes its atom's basin swell, and the border between two atoms of one element moves easily. So a species' gain of Bader electrons overstates what the hole draws from the slab, most of all where its atom is bonded to the surface. A bond here is a distance within about 0.4 Å of the sum of two covalent radii.", "scale": "The calculation gives only differences, so each functional is made to match one measured line of each element, which no shift depends on: F 1s at 694.31 eV in HF gas (as given by Beach, 1985); C 1s at 290.84 eV in CH4 gas (as given by Wang and Chong, 2025); Al 2p3/2 at 72.7 eV from the Fermi level in aluminium (as given by Preobrajenski et al., 2021), with HSE06 made to match r²SCAN on AlCl3 gas instead; N 1s at 405.52 eV in NH3 gas (as given by Jana and Herbert, 2023). ", "known_errors": "Our lab check was on OH, water and small molecules on oxides, half of them on TiO₂. r²SCAN missed 14 measured shifts between two lines of one element in one sample by 0.30 eV on average, or 11% of their mean size (HSE06 by 0.31 eV and PBEsol by 0.29 eV), and by 1.1 at most, and had the right sign in 14 of the 14 of 0.2 eV or more. It missed 4 distances between lines of unlike elements by 0.34 eV on average, or 0.16% (HSE06 by 0.26 eV and PBEsol by 0.53 eV), and by 0.5 at most. That met our own marks. It had no case like this one, with such a species on this sort of substrate, so these values' errors may be larger. The scale of Al is set in a metallic crystal, and carries over to other materials less well. On such scales r²SCAN's binding energies of gases were off from measurements by -0.1 to +0.1 eV for Sn, -1.2 to -0.3 eV for Ti, -1.1 to -0.3 eV for Cr, +0.3 to +0.4 eV for Fe and +0.2 to +0.9 eV for Co (at most 0.3%), and no other element was tested. A distance between such a line and another element's has that error too, and shifts between like compounds should be surer. On the molecules by which we chose the PAW files, r²SCAN's shifts differed on average from those of all-electron PySCF, whose whole core relaxes, by 0.03 eV for F (3%; 8 molecules; 0.01 eV in the final-state part alone), 0.05 eV for C (1%; 10 molecules; 0.03 eV in the final-state part alone), 0.15 eV for Al (6%; 6 molecules; 0.09 eV in the final-state part alone) and 0.04 eV for N (1%; 8 molecules; 0.02 eV in the final-state part alone). In tests on a few insulators and semiconductors, a line moved by 0.03 eV on average and 0.16 at most with the holes twice as far apart, at the same coverage (21 holes, in PBEsol); by 0.03 eV on average and 0.10 at most with a thicker slab (9 holes, in PBEsol); by 0.01 eV on average and 0.08 at most with a finer k-mesh (15 holes, in PBEsol); by 0.03 eV on average and 0.13 at most with a cutoff of 600 eV and exact projectors (9 holes, in r²SCAN). Between our thin slabs of one compound, the distance of the substrate's own lines from each other varies by up to about 0.4 eV (0.7 in SrTiO₃). No shift of a surface species from a free molecule was checked against measurements, and such a one also has the error of the face's vacuum level. The lines are for this coverage, and include the field of the species in the other cells. In three PBEsol tests outside metals, a quarter of the coverage moved a line by 0.14 to 0.37 eV, or 14 to 27% of the species' change to the vacuum level. A line also depends on its structure: bonds 0.02 Å shorter moved one molecule's Hf 4f by 0.22 eV.", "not_calculated": "The lines of 4 further sorts of atom in or beside the species.", "substrate": {"about": "Its own lines are of a hole on one atom near the clean slab's middle, which is only 5 Å under its outermost atoms, moved by their initial-state shifts to the mean of that element's atoms there.", "doubt": "This polar slab has a field of its own, which tilted the inner levels by about 0.38 eV a bilayer in a PBEsol test of one ending. That lowers the top's lines against the substrate's own by roughly 0.55 eV, which isn't taken out, and can be most of a shift.", "binding_energy_eV": {"Al 2p3/2": {"r²SCAN": 80.04, "HSE06": 80.06, "PBEsol": 79.88}, "N 1s": {"r²SCAN": 403.33, "HSE06": 403.48, "PBEsol": 403.47}}, "standard_deviation_of_those_atoms'_levels_in_r²SCAN_eV": {"Al": 0.25, "N": 0.09}, "electronic_permittivity_in_the_slab's_middle_in_r²SCAN": 4.3, "change_of_the_vacuum_level_from_the_clean_face's_in_r²SCAN_eV": 0.21}, "lines": [{"line": "F 1s", "atom": "F1", "which_is": "F, bonded to 2 Al of the surface", "atoms_like_it_with_itself": 1, "bond_lengths_ang": {"surface Al": [1.81, 1.87]}, "height_over_the_clean_face's_outermost_heavy_atom_ang": -2.6, "binding_energy_eV": {"r²SCAN": 693.98, "HSE06": 693.91, "PBEsol": 693.76}, "shifts": [{"from": "free CF2's F bonded to C", "eV": {"r²SCAN": -1.51, "HSE06": -1.55, "PBEsol": -1.76}, "initial-state_part_in_r²SCAN_eV": 0.69, "final-state_part_in_r²SCAN_eV": -2.2}], "in_r²SCAN": {"bader_charge_without_and_with_the_hole_e": [-0.93, -0.11], "species'_gain_of_bader_electrons_with_the_hole": 0.17, "correction_for_the_hole's_images_already_included_eV": 2.9}}, {"line": "C 1s", "atom": "C2", "which_is": "C, bonded to N and Al of the surface", "atoms_like_it_with_itself": 1, "bond_lengths_ang": {"surface N": [1.16], "surface Al": [2.01]}, "height_over_the_clean_face's_outermost_heavy_atom_ang": -0.2, "doubt": "Its energy was slow to settle, probably as electrons drifted into a level that the hole pulls down. So every functional's value may include some or all of that transfer, and a measured line may be split, or lie higher. ", "binding_energy_eV": {"r²SCAN": 292.86, "HSE06": 293.24, "PBEsol": 292.8}, "shifts": [{"from": "free CF2's C bonded to 2 F", "eV": {"r²SCAN": -5.34, "HSE06": -5.32, "PBEsol": -5.31}, "initial-state_part_in_r²SCAN_eV": -2.16, "final-state_part_in_r²SCAN_eV": -3.18}], "in_r²SCAN": {"bader_charge_without_and_with_the_hole_e": [0.68, -0.02], "species'_gain_of_bader_electrons_with_the_hole": 1.69, "correction_for_the_hole's_images_already_included_eV": 3.09}}, {"line": "F 1s", "atom": "F3", "which_is": "F, bonded to Al of the surface", "atoms_like_it_with_itself": 1, "bond_lengths_ang": {"surface Al": [1.69]}, "height_over_the_clean_face's_outermost_heavy_atom_ang": -0.1, "binding_energy_eV": {"r²SCAN": 690.62, "HSE06": 690.55, "PBEsol": 690.6}, "shifts": [{"from": "free CF2's F bonded to C", "eV": {"r²SCAN": -4.87, "HSE06": -4.91, "PBEsol": -4.92}, "initial-state_part_in_r²SCAN_eV": -3.05, "final-state_part_in_r²SCAN_eV": -1.82}], "in_r²SCAN": {"bader_charge_without_and_with_the_hole_e": [-0.86, -0.02], "species'_gain_of_bader_electrons_with_the_hole": 0.12, "correction_for_the_hole's_images_already_included_eV": 3.2}}, {"line": "Al 2p3/2", "atom": "Al4", "which_is": "surface Al bonded to 3 N, and to F of the species", "atoms_like_it_with_itself": 1, "bond_lengths_ang": {"N": [1.89, 1.92, 1.92], "species F": [1.69]}, "height_over_the_clean_face's_outermost_heavy_atom_ang": -1.7, "binding_energy_eV": {"r²SCAN": 79.98, "HSE06": 79.99, "PBEsol": 79.8}, "shifts": [{"from": "the substrate's own line", "eV": {"r²SCAN": -0.07, "HSE06": -0.06, "PBEsol": -0.08}, "initial-state_part_in_r²SCAN_eV": -0.5, "final-state_part_in_r²SCAN_eV": 0.43}], "in_r²SCAN": {"bader_charge_without_and_with_the_hole_e": [2.44, 2.79], "correction_for_the_hole's_images_already_included_eV": 2.99}}, {"line": "Al 2p3/2", "atom": "Al5", "which_is": "surface Al bonded to 3 N, and to F of the species", "atoms_like_it_with_itself": 1, "bond_lengths_ang": {"N": [1.85, 1.85, 1.85], "species F": [1.81]}, "height_over_the_clean_face's_outermost_heavy_atom_ang": -4.4, "binding_energy_eV": {"r²SCAN": 80.76, "HSE06": 80.78, "PBEsol": 80.54}, "shifts": [{"from": "the substrate's own line", "eV": {"r²SCAN": 0.72, "HSE06": 0.72, "PBEsol": 0.66}, "initial-state_part_in_r²SCAN_eV": 0.53, "final-state_part_in_r²SCAN_eV": 0.19}], "in_r²SCAN": {"bader_charge_without_and_with_the_hole_e": [2.42, 2.75], "correction_for_the_hole's_images_already_included_eV": 2.79}}, {"line": "N 1s", "atom": "N6", "which_is": "surface N bonded to Al, and to C of the species", "atoms_like_it_with_itself": 1, "bond_lengths_ang": {"Al": [1.88], "species C": [1.16]}, "height_over_the_clean_face's_outermost_heavy_atom_ang": -0.2, "binding_energy_eV": {"r²SCAN": 406.15, "HSE06": 406.37, "PBEsol": 406.12}, "shifts": [{"from": "the substrate's own line", "eV": {"r²SCAN": 2.82, "HSE06": 2.89, "PBEsol": 2.65}, "initial-state_part_in_r²SCAN_eV": 1.85, "final-state_part_in_r²SCAN_eV": 0.97}], "in_r²SCAN": {"bader_charge_without_and_with_the_hole_e": [-1.5, -1.23], "correction_for_the_hole's_images_already_included_eV": 3.14}}, {"line": "F 1s", "atom": "F7", "which_is": "surface F bonded to 2 Al", "atoms_like_it_with_itself": 1, "bond_lengths_ang": {"Al": [1.85, 1.96]}, "height_over_the_clean_face's_outermost_heavy_atom_ang": -0.5, "binding_energy_eV": {"r²SCAN": 692.21, "HSE06": 692.14, "PBEsol": 692.14}, "in_r²SCAN": {"bader_charge_without_and_with_the_hole_e": [-0.89, -0.07], "correction_for_the_hole's_images_already_included_eV": 3.11}}, {"line": "F 1s", "atom": "F8", "which_is": "surface F bonded to 2 Al", "atoms_like_it_with_itself": 2, "bond_lengths_ang": {"Al": [1.76, 1.94]}, "height_over_the_clean_face's_outermost_heavy_atom_ang": -0.3, "binding_energy_eV": {"r²SCAN": 692.83, "HSE06": 692.75, "PBEsol": 692.74}, "in_r²SCAN": {"bader_charge_without_and_with_the_hole_e": [-0.88, -0.06], "range_of_the_like_atoms'_initial-state_shifts_from_this_one_eV": [0.0, 0.27], "correction_for_the_hole's_images_already_included_eV": 3.14}}, {"line": "Al 2p3/2", "atom": "Al9", "which_is": "surface Al bonded to F and 2 N, and to F of the species", "atoms_like_it_with_itself": 1, "bond_lengths_ang": {"F": [1.65], "N": [1.82, 1.83], "species F": [1.87]}, "height_over_the_clean_face's_outermost_heavy_atom_ang": -1.8, "binding_energy_eV": {"r²SCAN": 80.81, "HSE06": 80.85, "PBEsol": 80.59}, "shifts": [{"from": "the substrate's own line", "eV": {"r²SCAN": 0.77, "HSE06": 0.79, "PBEsol": 0.71}, "initial-state_part_in_r²SCAN_eV": 0.14, "final-state_part_in_r²SCAN_eV": 0.63}], "in_r²SCAN": {"bader_charge_without_and_with_the_hole_e": [2.45, 2.85], "correction_for_the_hole's_images_already_included_eV": 2.98}}], "agreement_of_the_functionals": {"shifts_whose_sign_they_agree_on": 6, "shifts_whose_sign_they_disagree_on": 0, "other_shifts_within_0.1_eV_of_zero_in_one_or_more": 1, "their_mean_span": "0.10 eV, or 5% of the shifts' mean size"}, "clean_face's_top_atoms'_binding_energies_in_r²SCAN_eV": ["F bonded to Al, 0.0 Å deep: 690.78", "Al bonded to 3 N and 2 F, 1.7 Å deep: 81.33", "N bonded to 4 Al, 2.5 Å deep: 402.88", "N bonded to 4 Al, 2.2 Å deep: 403.39", "F bonded to 2 Al, 0.5 Å deep: 692.13", "Al bonded to F and 3 N, 1.7 Å deep: 80.08", "Al bonded to F and 3 N, 1.8 Å deep: 80.69"], "structure": {"about": "In Å, with z along the outward normal. The atoms with lines are numbered, and the rest of the species and the slab's nearest atoms follow.", "cell_ang": [[10.752, 0.0, 0.0], [-5.376, 9.311, 0.0], [0.0, 0.0, 21.0]], "atoms": ["F1 0.00 0.00 0.00", "C2 -1.03 0.73 2.39", "F3 2.68 0.30 2.45", "Al4 3.37 0.23 0.91", "Al5 -0.13 0.20 -1.80", "N6 -0.03 1.31 2.40", "F7 4.35 -1.89 2.11", "F8 2.06 3.31 2.29", "Al9 0.78 -1.48 0.83", "F 0.30 -1.42 2.41", "Al 1.12 2.25 1.25", "N -0.13 -2.90 0.15", "N 2.50 -1.33 0.20", "N 0.76 -1.34 -2.29", "N -1.94 0.21 -2.21", "N 0.76 1.76 -2.25", "Al 3.53 -2.80 0.73", "N 2.61 1.83 0.25", "N 5.19 0.16 0.31", "Al 3.54 3.45 1.04", "Al 5.99 -1.50 1.10", "Al -2.61 0.15 1.29", "N 5.23 -2.89 0.04", "F 3.92 5.07 2.11", "F 6.61 -3.16 2.10", "Al 6.21 -4.28 0.71", "F 4.72 2.18 2.18", "N 7.92 -4.48 0.09", "F -1.81 3.52 2.59", "N -0.09 3.38 0.34", "Al 0.81 -4.41 0.83", "F -3.94 -0.31 2.38", "N -0.13 0.21 -4.74"]}, "run_times": ["the ground state of a slab in VASP, in PBEsol and then r²SCAN and then HSE06, with its answer to a field (117 atoms): 822 s on 16 vCPUs (AMD EPYC).", "a core hole of a slab in VASP, in PBEsol and then r²SCAN and then HSE06, 9 runs (117 atoms): 311 to 652 s each on 16 vCPUs (AMD EPYC, Intel Xeon)."]}